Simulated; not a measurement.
{"formula": "HfZrFeSi2", "space_group": "C2/m", "property": "relaxed structure and formation energy", "method": {"name": "r²SCAN", "program": "dft", "known_error": "On magnetic metals in our tests, it missed measured formation enthalpies by 0.08 eV per atom and volumes by 2% on average. Its competing phases and elements may have used any of our builds. Put on one zero, their energies agreed within 0.13 meV per atom in nine of ten, but about one magnetic run in fifty ended in another state."}, "notes": ["A learned potential took the relaxation's first steps, and DFT finished it. No distortion of lower symmetry was looked for, except any that an order of spins or orbitals brings, so the crystal may be unstable against one.", "The values with spin–orbit coupling rest on a further run, with no atom moved and the spins started along c. All the others leave it out.", "The hull is built from a list of measured and predicted phases of these elements, in the same method. Most of those were relaxed by a learned potential and then loosely by DFT, which in a few left the potential's cell as it was.", "In our tests the cohesive energies of 22 transition metals missed by 0.4 eV per atom on average, and a compound carries its elements' errors in proportion.", "The states at the Fermi level are averaged over about 0.1 eV.", "A label such as Si1 counts that element's sites, in the structure's order.", "Our list of phases has no other structure of this formula, so none was compared.", "r²SCAN puts the magnetic metals Cr, Fe and Co too low in energy beside many of their compounds, so one that has been made can seem unstable, most of all where that element is among its competing phases. In our tests, the formation energies of CoSb, Co₂P, Zr₂Co, HfCo₂, FeGe, FeSi and Cr₃Si lay about 0.1 to 0.2 eV per atom above measured ones, but those of Pt's alloys with Cr or Fe (CrPt₃, FePt, FePt₃ and Fe₃Pt) lay about as far below.", "r²SCAN can give a metal moments that are too large, or that the real one lacks, and can choose the wrong order."], "structure": {"cell": {"a": 9.844, "b": 3.893, "c": 9.495, "beta": 118.56}, "sites": [["Hf", "4i", 0.1883, 0, 0.1003], ["Zr", "4i", -0.0003, 0, 0.6758], ["Fe", "4i", 0.2804, 0, 0.6311], ["Si", "4i", 0.3544, 0, 0.4287], ["Si", "4i", 0.4852, 0, 0.1196]], "relaxed_in": "r²SCAN", "before_relaxation": {"source": "a calculated one from the Open Quantum Materials Database", "space_group": "C2/m", "cell": {"a": 9.833, "b": 3.899, "c": 9.425, "beta": 118.58}, "sites": [["Hf", "4i", 0.1866, 0, 0.1005], ["Zr", "4i", 0.0023, 0, 0.6754], ["Fe", "4i", 0.2773, 0, 0.6259], ["Si", "4i", 0.3519, 0, 0.4276], ["Si", "4i", 0.4874, 0, 0.1235]]}}, "values": {"formation_energy_eV_per_atom": -0.763, "energy_above_hull_meV_per_atom": 40, "cohesive_energy_eV_per_atom": 5.97, "band_gap_eV": 0.0, "states_at_fermi_level_per_eV_per_atom": 0.46, "unenhanced_sommerfeld_coefficient_mJ_per_K2_per_mol_of_atoms": 1.09, "density_g_per_cm3": 7.93, "volume_Å3_per_atom": 15.98, "magnetic_order": "antiferromagnetic", "kind_of_order_is_decided_in_this_method": true, "net_moment_μB_per_formula_unit": 0.0, "formation_energy_with_spin_orbit_eV_per_atom": -0.763, "band_gap_with_spin_orbit_eV": 0.0, "states_at_fermi_level_with_spin_orbit_per_eV_per_atom": 0.46, "dimensions_of_bonding": 3, "is_polar": false, "nearest_neighbours_Å": {"Fe–Si": 2.27, "Zr–Si": 2.7, "Hf–Si": 2.74}, "neighbours": {"Hf": "6 Si at 2.74 to 2.86 Å, 2 Fe at 3.10 Å, 3 Hf (1 at 3.26 and 2 at 3.33 Å) and 4 Zr (2 at 3.39, 1 at 3.42 and 1 at 3.54 Å)", "Zr": "7 Si at 2.70 to 3.13 Å, 4 Fe (2 at 2.78, 1 at 2.90 and 1 at 2.99 Å), 1 Zr at 3.34 Å and 4 Hf (2 at 3.39, 1 at 3.42 and 1 at 3.54 Å)", "Fe": "4 Si (2 at 2.27, 1 at 2.36 and 1 at 2.39 Å), 4 Zr (2 at 2.78, 1 at 2.90 and 1 at 2.99 Å), 2 Fe at 2.99 Å and 2 Hf at 3.10 Å", "Si1": "3 Fe (2 at 2.27 and 1 at 2.36 Å), 1 Si at 2.52 Å, 1 Hf at 2.74 Å and 5 Zr (2 at 2.85, 2 at 2.86 and 1 at 3.13 Å)", "Si2": "1 Fe at 2.39 Å, 1 Si at 2.42 Å, 2 Zr at 2.70 Å and 5 Hf (2 at 2.77, 1 at 2.84 and 2 at 2.86 Å)"}, "lowest_mixture_of_other_formulas": [{"formula": "HfFeSi", "space_group": "Pnma", "share_of_atoms": 0.6, "formation_energy_eV_per_atom": -0.685, "structure_is_from": "our own calculations"}, {"formula": "ZrSi", "space_group": "Cmcm", "share_of_atoms": 0.4, "formation_energy_eV_per_atom": -0.98, "structure_is_from": "the Materials Project"}], "energy_above_that_mixture_meV_per_atom": 40}, "notes_on_the_results": {"notes": ["The formation energy is relative to hcp Hf, ω-Zr (lower in r²SCAN than its usual form), ferromagnetic bcc Fe and diamond Si."]}, "run_times": {"relaxation_and_ground_state": ["The learned potential PET-OMat, first guess at the structure, which DFT may not use (10 atoms): 12 s on 4 vCPUs (AMD EPYC).", "r²SCAN single point, 5 runs (10 atoms): from 24 s (72 k-points, spin-polarised) to 31 s (384 k-points, light settings) on 4 vCPUs (Intel Xeon), summing to 2.2 min.", "r²SCAN single point, 25 runs: from 12 s (20 atoms, 160 k-points, spin-polarised, light settings) to 2.0 min (20 atoms, 320 k-points, spin-polarised) on 16 vCPUs, summing to 18 min.", "r²SCAN relaxation, 8 runs (spin-polarised): from 30 s (10 atoms, 240 k-points, 8 steps) to 1.9 min (20 atoms, 128 k-points, 7 steps) on 16 vCPUs (Intel Xeon), summing to 8.1 min.", "r²SCAN single point with band energies (20 atoms, 320 k-points, bands at 426 k-points, spin-polarised): 93 s on 16 vCPUs (AMD EPYC).", "r²SCAN single point with density of states (20 atoms, 72 k-points, 576-point k-mesh for the density of states, spin-polarised): 67 s on 16 vCPUs (Intel Xeon).", "r²SCAN+SOC single point with density of states (20 atoms, 72 k-points, 576-point k-mesh for the density of states): 5.9 min on 16 vCPUs (Intel Xeon).", "Together these used 9.3 vCPU-hours."]}}